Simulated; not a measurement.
{"formula": "PdPt2Cu", "space_group": "R-3m", "property": "electric field gradients and quadrupole couplings", "method": {"name": "r²SCAN", "program": "our DFT code", "known_error": "These runs use our DFT code's usual PAW data, as the ground state did."}, "notes": ["The gradients are for atoms at rest. Vzz is the tensor's principal value of largest size. A coupling is the size of eQVzz/h, for the isotope's tabulated quadrupole moment Q (Stone, IAEA, INDC(NDS)-0833, 2021).", "Spin–orbit coupling is left out, which can move the gradients at and beside Pt. In our tests it moved some heavy elements' by next to nothing, and Bi's in Bi₂Se₃ by over half.", "We haven't compared a gradient at Pt with measurement, so the known error doesn't cover it.", "The gradients are those of the magnetic state, whose order, uneven filling of the orbitals or slight distortion can give a site a gradient or an asymmetry that the structure's symmetry forbids. Where it makes a site's atoms differ, the largest is given. An NQR line leaves out the hyperfine field of that order, which would split it."], "caution": "Some of these results are doubtful; see the notes after them.", "structure": {"cell": {"a": 2.734, "c": 26.634}, "sites": [["Pd", "3a", 0, 0, 0], ["Pt", "6c", 0, 0, 0.2455], ["Cu", "3b", 0, 0, 0.5]], "relaxed_in": "r²SCAN", "starting_structure": "a calculated one from the Alexandria database"}, "values": {"sites": {"Pd": {"Vzz_1e21_V_per_m2": -1.39, "asymmetry": 0.0, "isotope": "105Pd", "quadrupole_coupling_size_MHz": 22.1, "highest_NQR_line_MHz": 6.64}, "Pt": {"Vzz_1e21_V_per_m2": -4.27, "asymmetry": 0.0, "Vzz_axis": "along c"}, "Cu": {"Vzz_1e21_V_per_m2": -2.19, "asymmetry": 0.0, "isotope": "63Cu", "quadrupole_coupling_size_MHz": 11.6, "highest_NQR_line_MHz": 5.82}}}, "ground_state": {"method": "r²SCAN", "program": "our DFT code", "energy_above_hull_meV_per_atom": 9, "magnetic_order": "ferromagnetic"}, "notes_on_the_results": {"notes": ["By Löwdin's projections in our DFT code, Pt's d orbitals hold 9.01 electrons, and dxy + dx²−y² − (dxz + dyz)/2 − dz² is −0.24, with z along the axis of Vzz. These counts move charge from anions to cations, so they compare only between sites with like neighbours, and to about 0.03 electron. A positive imbalance makes Vzz more positive, but uneven p orbitals, which aren't counted, often outweigh it.", "The gradient at Pd and Pt is what is left of large parts that cancel. In our repeats of gradients over 0.3 × 10²¹ V/m² that passed our other checks, our DFT code's and VASP's sizes differed by over a quarter at 3 of 36 sites of Pd.", "At Pd and Cu, a coarser mesh of k-points may change the gradient by up to a quarter, or by 0.04 × 10²¹ V/m² where it is small.", "The remaining notes are on the crystal's structure and ground state.", "Another structure of this formula, one built by analogy with a form of LiPdPt₂, in space group Imma, lies 9 meV per atom below the crystal.", "DFT often gives a metal weak moments that the real one lacks, so this one's may not be real."]}, "run_times": {"this_property": ["Our DFT code, r²SCAN single point with electric field gradients (4 atoms, 21,296 k-points, spin-polarised): 76 s on 16 vCPUs (Intel Xeon).", "Our DFT code, r²SCAN single point with electric field gradients on a coarser k-mesh as a check (4 atoms, 8,192 k-points, spin-polarised): 37 s on 16 vCPUs (Intel Xeon).", "Our DFT code, r²SCAN single point (4 atoms, 3,456 k-points, spin-polarised): 2.9 min on 4 vCPUs (Intel Xeon).", "Together these used 42 vCPU-minutes."]}}